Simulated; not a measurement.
{"formula": "La2Cu2O5", "space_group": "P4_2/m", "property": "magnetic ground state among collinear orders", "method": {"name": "r²SCAN+U (U = 3 eV on Cu)", "program": "dft", "known_error": "It can choose the wrong order, or give one to a crystal that really has none, and on three antiferromagnets of divalent Cu in our tests, r²SCAN with a U made the strongest coupling 1.3 to 1.9 times the measured one. Its competing phases and elements may have used one too. Put on one zero, their energies agreed within 0.13 meV per atom in nine of ten, but about one magnetic run in fifty ended in another state."}, "notes": ["The moments are spins alone, and a site's is that within a sphere whose radius is about 0.4 of its atom's shortest bond.", "A label such as O2 counts that element's sites, in the structure's order.", "In our tests on ten oxides and oxychlorides of divalent Cu, the gap in r²SCAN with a U missed measured ones by 0.4 eV on average, and was from 1.0 too narrow to 0.4 too wide."], "caution": "Some of these results are doubtful; see the notes after them.", "values": {"magnetic_order": "antiferromagnetic", "kind_of_order_is_decided_in_this_method": true, "net_moment_μB_per_formula_unit": 0.0, "site_moments_μB": {"Cu": [0.6, -0.6], "O2": [0.17, -0.17, 0.01, -0.01]}, "list_of_orders": [{"order": "the ground state's order (spins opposed in none of the Cu–Cu pairs at 2.65 Å, half at 3.35 Å, all at 4.40 Å and all at 5.56 Å)", "energy_meV_per_magnetic_atom": -20}, {"order": "spins opposed in all of the Cu–Cu pairs at 2.65 Å, half at 3.35 Å, all at 4.40 Å and all at 5.56 Å", "energy_meV_per_magnetic_atom": -20}, {"order": "spins opposed in none of the Cu–Cu pairs at 2.65 Å, half at 3.35 Å, none at 4.40 Å and all at 5.56 Å", "energy_meV_per_magnetic_atom": -15.6}, {"order": "spins opposed in all of the Cu–Cu pairs at 2.65 Å, half at 3.35 Å, none at 4.40 Å and all at 5.56 Å", "energy_meV_per_magnetic_atom": -15.5}, {"order": "parallel spins", "energy_meV_per_magnetic_atom": 0}]}, "structure": {"cell": {"a": 6.641, "c": 5.558}, "sites": [["La", "4j", 0.1077, 0.268, 0], ["Cu", "4j", 0.4136, 0.6819, 0], ["O", "2e", 0, 0, 0.25], ["O", "8k", 0.2148, 0.5946, 0.2424]], "relaxed_in": "r²SCAN+U (U = 3 eV on Cu)", "starting_structure": "a calculated one from the Alexandria database"}, "ground_state": {"method": "r²SCAN+U", "program": "dft", "energy_above_hull_meV_per_atom": 24}, "notes_on_the_results": {"notes": ["By their coarse meshes of k-points, the list's energies can be several meV off.", "Another structure of this formula, a measured one (COD 2005541) in space group Pbam, lies 6 meV per atom below the crystal.", "Spins are parallel out to 2.67 Å, and opposed in half of the Cu–Cu pairs at 3.36 Å and in all at 4.38 Å.", "This is the lowest state found from 12 collinear starts. The list's distances and energies, per Cu, are from rougher runs with fewer k-points, on the structure relaxed from parallel spins. With the two compared states relaxed and with the full k-points, this state lies 22 meV per Cu below parallel spins. The list leaves out further states, from −11.2 up.", "The electrons with a U may settle in several states, and this is the lowest that a search found in this cell."]}}